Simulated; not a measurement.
{"formula": "LiMnPO4", "space_group": "Pnma", "property": "magnetic ground state among collinear orders", "method": {"name": "r²SCAN+U (U = 1.7 eV on Mn)", "program": "dft", "known_error": "On oxides and halides with a U in our tests, it told rightly whether a magnet has a net moment or is an antiferromagnet in 158 of 184, missed measured ordered moments by 0.3 μB on average, and gave an order to 10 of 11 that really have none. Its competing phases and elements may have used one too. Put on one zero, their energies agreed within 0.13 meV per atom in nine of ten, but about one magnetic run in fifty ended in another state."}, "notes": ["The moments are spins alone, and a site's is that within a sphere whose radius is about 0.4 of its atom's shortest bond.", "In our tests on oxides of divalent Mn or Ni, the gap in r²SCAN with a U was mostly too narrow, by up to 1.8 eV."], "caution": "Some of these results are doubtful; see the notes after them.", "structure": {"cell": {"a": 10.44, "b": 6.105, "c": 4.728}, "sites": [["Li", "4a", 0, 0, 0], ["Mn", "4c", 0.2192, 0.25, 0.47], ["P", "4c", 0.4091, 0.25, 0.9087], ["O", "4c", 0.046, 0.25, 0.7141], ["O", "4c", 0.4054, 0.25, 0.2311], ["O", "8d", 0.1603, 0.549, 0.2762]], "relaxed_in": "r²SCAN+U (U = 1.7 eV on Mn)", "starting_structure": "a measured one from the Crystallography Open Database"}, "values": {"magnetic_order": "antiferromagnetic", "kind_of_order_is_decided_in_this_method": true, "net_moment_μB_per_formula_unit": 0.0, "site_moments_μB": {"Mn": [4.24, -4.24]}, "list_of_orders": [{"order": "the ground state's order (spins opposed in all of the Mn–Mn pairs at 3.91 Å, all at 5.51 Å and none at 5.62 Å)", "energy_meV_per_magnetic_atom": -13.0}, {"order": "spins opposed in all of the Mn–Mn pairs at 3.91 Å, none at 5.51 Å and all at 5.62 Å", "energy_meV_per_magnetic_atom": -11.1}, {"order": "spins opposed in half of the Mn–Mn pairs at 3.91 Å, all at 5.51 Å and half at 5.62 Å", "energy_meV_per_magnetic_atom": -7.7}, {"order": "spins opposed in half of the Mn–Mn pairs at 3.91 Å, half at 5.51 Å and none at 5.62 Å", "energy_meV_per_magnetic_atom": -7.6}, {"order": "parallel spins", "energy_meV_per_magnetic_atom": 0}]}, "measured": ["The measured magnetic order is antiferromagnetic, collinear, at 5 K, by neutron diffraction, on a single crystal (Li et al., arXiv:0904.2580, 2009).", "The measured ordered moment of its Mn atoms is 4.29 μB (quoted by Yiu et al., arXiv:1608.05761, 2016).", "A real order can be non-collinear, or repeat over a longer distance than any of the few arrangements that are calculated.", "An ordered moment that is measured by neutrons includes the orbital part, and in an antiferromagnet is lowered by zero-point fluctuations of the spins, while a calculated one is the spin within a sphere."], "ground_state": {"method": "r²SCAN+U", "program": "dft", "energy_above_hull_meV_per_atom": 0}, "notes_on_the_results": {"notes": ["By their coarse meshes of k-points, the list's energies can be several meV off.", "Spins are opposed in all of the Mn–Mn pairs at 3.91 Å and in none at 4.73 Å. The spins form alternating (010) layers, 3.1 Å apart.", "This is the lowest state found from 13 collinear starts. The list's distances and energies, per Mn, are from rougher runs with fewer k-points, on the structure relaxed from parallel spins. With the full k-points, and relaxed only where that promised a gain, this state lies 13.0 meV per Mn below parallel spins. Relaxing this order promised next to no gain, so its structure is the one to which the parallel start relaxed. The list leaves out further states, from −7.6 up."]}}